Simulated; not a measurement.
{"film": "amorphous InGaZnO₄ (cooled at 3 K/ps)", "defect": "one added H", "method": "Plane-wave PAW DFT in VASP 6.6.1, with the potentials In_d, Ga_d_GW, Zn, O and H, at 450 eV, in a periodic amorphous cell of about 72 metal atoms, made self-consistent at the one k-point (¼, ¼, ¼). Each run begins with a rough one in PBEsol, which in a charged cell gives a BRMIX warning, as it starts from neutral atoms. Every run is a single point at a structure that r²SCAN relaxed in our DFT code, in a cell that a learned potential had quenched. A defect's structure is a minimum from a search about one site. It needn't be the lowest there, nor its charge the stable one. The cell has one defect for about 100 O, and a uniform background cancels any charge. Its O are matched to the perfect film's by the least movement, which also names any vacant site, and a distance from the defect is from the nearest of that site and its H. r²SCAN and LAK are meta-GGAs, and HSE06 is a screened hybrid. A quadrupole coupling, as NMR sees it, is C_Q = eQV_zz/h, where V_zz is the largest principal value in size of the electric field gradient at the nucleus, with the atoms at rest and no spin. η is that tensor's asymmetry, from 0 to 1, and near 1 the sign of C_Q means little. Q is 2.85783 for ²H, −25.58 for ¹⁷O, 772 for ¹¹⁵In, 107 for ⁷¹Ga and 122 for ⁶⁷Zn, in mb (Pyykkö, Mol. Phys. 116, 1328, 2018), the last good to 8%. The cores are frozen, so their polarisation is left out. The atoms described are any H, any hydroxyl's O, the nearest metal to any H on metal and, where electrons are trapped, the nearby metal or pair of metals whose spheres gain most s electrons in r²SCAN. Beside an H, those must also match the metals that hold the electrons in our DFT code. If that leaves no O or no metal, the most changed one is added, which is that within 4 Å whose 1s level the defect moves most, up or down. In, Ga and Zn count as bonded to O within 2.65, 2.35 and 2.5 Å, and to H within 2.45, 2.2 and 2.25, and H to O within 1.3.", "film's_making": "The film is modelled by 8 cubic, periodic and stoichiometric cells of 168 atoms, with no surface and no hydrogen of their own. A learned potential cooled each from a melt, at 3 K/ps from 1,900 to 700 K, at no pressure. r²SCAN relaxed the cells to zero pressure, though a cube keeps a shear stress of about 1 GPa, and aged them: it put a vacancy (neutral, and +2) or a proton at each O, or a hydride beside each metal atom, relaxed, undid that and relaxed again, and kept any form that was over 0.04 eV lower with no O–O or metal–metal bond. A wider search can still find lower ones. A sputtered or ALD film isn't made so, and its structure may differ.", "known_errors": "Against PySCF's r²SCAN with all electrons in 11 small molecules, the gradients at In, Ga and Zn were on average 10 to 12% too small with the usual potentials, and 2 to 4% with semicore ones, which free the next s and p shells. With either they were about 4% too small at O, and 3% too large at H. In four cells of amorphous InGaZnO₄, semicore potentials raised In's by 10%, Ga's by 9% and Zn's by 4%. No value here is corrected for that. In five defects' cells with the usual potentials, a cutoff of 600 eV or four k-points moved an element's in r²SCAN by under 1% on average. No larger cell was tried, and no second code has repeated a film.", "lab_check": "Against seven measured couplings of Zn, Ga and O in crystalline oxides and hydroxides, r²SCAN's median miss was 20%, which misses our bar of 15%, LAK's 20% and HSE06's 18%. r²SCAN's were 20 to 26% too small at three Ga, 43% at the one Zn, and up to 17% too large at three O. With semicore potentials, which we tried afterwards, its median miss was 18%. We found none at In or H, or in a film.", "series": "Quadrupole couplings: added H atoms in amorphous InGaZnO₄ (cooled at 3 K/ps)", "cell": {"name": "cell 6, site 88", "atoms_with_no_defect": "In24 Ga24 Zn24 O96", "side_Å": 12.9, "film's_density_g/cm³": 5.88}, "charge": "+1", "hydrogen_is": "a hydroxyl", "atoms_within_4_Å_of_the_defect_or_described_below,_by_their_numbers_in_this_cell,_xyz_in_Å": "H 168: 0.00 0.00 0.00; O 164: 0.06 0.83 0.59; O 125: -0.35 -1.32 -0.70; Ga 31: -0.05 -0.09 2.24; Zn 63: -1.34 1.99 -0.30; Zn 59: -2.18 -1.05 0.06; Zn 65: 1.74 1.83 -0.27; O 97: 1.70 0.57 -1.79; In 20: 0.01 -0.46 -2.63; O 166: -1.49 -1.14 1.91; O 103: 1.51 -1.09 1.93; In 21: 1.31 -2.34 0.15; O 159: -2.84 0.77 -0.31; O 88: 0.24 3.04 -0.97; O 123: -1.49 1.09 -2.73; O 156: 2.68 1.51 1.44; Ga 47: 3.14 -0.19 1.99; O 76: -1.14 3.32 1.28; O 98: -0.45 1.12 3.56; O 83: 2.87 -2.08 -1.38; Ga 46: 3.15 -0.46 -2.21", "nuclei": [{"nucleus": "²H of atom 168", "is": "a hydroxyl's H", "neighbours_(and_how_many_O_each_metal_has)": "nearest O at 1.018 and 1.54 Å; its O has Ga at 1.89 Å (4 O), Zn at 2.03 Å (4 O), Zn at 2.13 Å (5 O)", "C_Q_MHz": {"r²SCAN": 0.15, "LAK": 0.144, "HSE06": 0.15}, "η": {"r²SCAN": 0.12, "LAK": 0.12, "HSE06": 0.12}}, {"nucleus": "¹⁷O of atom 164", "is": "a hydroxyl's O", "neighbours_(and_how_many_O_each_metal_has)": "Ga at 1.89 Å (4 O), Zn at 2.03 Å (4 O), Zn at 2.13 Å (5 O); H at 1.018 Å", "from_the_defect_Å": 1.02, "in_the_perfect_film": "Ga at 1.82 Å (4 O), Zn at 1.98 Å (4 O), Zn at 2.02 Å (5 O), Zn at 2.11 Å (5 O)", "moved_from_there_Å": 0.71, "in_the_perfect_film_in_r²SCAN": {"C_Q_MHz": -2.42, "η": 0.95}, "C_Q_MHz": {"r²SCAN": 3.8, "LAK": -4.0, "HSE06": 3.88}, "η": {"r²SCAN": 0.92, "LAK": 0.94, "HSE06": 0.87}}, {"nucleus": "⁷¹Ga of atom 31", "is": "the most changed metal within 4 Å", "neighbours": "O at 1.82, 1.84, 1.88 and 1.89 Å; nearest metal Zn at 3.11 Å", "from_the_defect_Å": 2.24, "in_the_perfect_film": "O at 1.81, 1.82, 1.88 and 1.88 Å; nearest metal Zn at 2.88 Å", "moved_from_there_Å": 0.04, "in_the_perfect_film_in_r²SCAN": {"C_Q_MHz": 16.6, "η": 0.69}, "C_Q_MHz": {"r²SCAN": 16.2, "LAK": 16.2, "HSE06": 17.0}, "η": {"r²SCAN": 0.4, "LAK": 0.39, "HSE06": 0.4}}], "other_atoms_within_4_Å": {"columns": "the atom (and its neighbours), its distance from the defect in Å, C_Q in MHz in the perfect film in r²SCAN, the same here in r²SCAN, LAK and HSE06, and η here in r²SCAN", "rows": ["O 125 (In2Zn) 1.54 5.46 4.06 3.81 4.27 0.79", "Zn 63 (4 O) 2.42 -23.9 -25.7 -26.2 -27.0 0.17", "Zn 59 (4 O) 2.42 -12.1 -9.2 -9.4 -9.5 0.96", "Zn 65 (5 O) 2.54 12.1 -10.8 -11.1 -11.3 0.67", "O 97 (InGaZn) 2.54 4.41 4.43 4.13 4.65 0.10", "In 20 (5 O) 2.67 -244 -214 -212 -225 0.69", "O 166 (InGaZn) 2.68 4.89 4.70 4.30 4.97 0.61", "O 103 (InGa2) 2.68 5.62 5.71 5.38 5.86 0.18", "In 21 (5 O) 2.68 296 288 284 302 0.29", "O 159 (Ga2Zn2, was GaZn2) 2.96 4.76 4.09 3.90 4.15 0.27", "O 88 (In2Zn2) 3.20 2.97 2.34 2.09 2.54 0.56", "O 123 (In2Ga) 3.29 4.01 2.95 2.79 3.14 0.32", "O 156 (Ga2Zn) 3.39 5.20 5.08 4.71 5.31 0.26", "Ga 47 (4 O) 3.73 -8.2 -10.9 -10.9 -11.3 0.29", "O 76 (InZn3) 3.73 2.65 2.43 2.34 2.49 0.55", "O 98 (Ga2Zn2) 3.76 3.37 3.91 3.64 4.07 0.72", "O 83 (InGaZn) 3.80 -2.97 -3.06 -2.87 -3.23 0.90", "Ga 46 (4 O) 3.88 12.6 11.7 11.6 12.1 0.46"]}, "run_times": ["r²SCAN ground state, with core levels and field gradients, in VASP, 2 runs (168 to 169 atoms): 442 to 799 s each on 16 vCPUs (AMD EPYC).", "LAK ground state, with core levels and field gradients, in VASP (169 atoms): 854 s on 16 vCPUs (Intel Xeon).", "HSE06 ground state, with core levels and field gradients, in VASP (169 atoms): 4,490 s on 16 vCPUs (AMD EPYC)."]}